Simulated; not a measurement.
{"formula": "Cd4TeSe3", "space_group": "Pmm2", "property": "lattice thermal conductivity", "of": {"temperature_K": 300}, "method": {"name": "the phonons' Boltzmann equation with three-phonon, four-phonon and isotope scattering, and wave-like tunnelling between branches, on forces from r²SCAN+rVV10", "program": "The DFT code, phono3py 4.13 and FourPhonon 1.3, with our own scripts for the force constants", "known_error": "In our test of r²SCAN near 300 K on 44 crystals that are bonded in three dimensions, it lay typically 13% above single crystals' measured values and 50% above polycrystals', and one in ten was off by a factor of 2."}, "notes": ["Te and Se are ordered here on sites with like surroundings, over which a real sample may mix them at random. The conductivity is the ordered model's. Scattering by disorder is left out, so the disordered alloy's may be several times lower, above all where it mixes unlike masses.", "The conductivity is a mean over directions, for the perfect lattice as it is at 0 K, whether or not that survives to this temperature.", "The force constants were fitted to the forces in 178 randomly displaced supercells, with Born charges found by perturbation theory with r²SCAN.", "The strongest bonds set the cubic forces' share, which says little of a loosely held atom.", "The carriers' medians are weighted by the heat that each mode carries, and that of the free path needn't be the product of the other two. These medians follow whichever modes still carry the heat, so more scattering can raise them.", "Branches are counted from the lowest at each wavevector.", "The phonons' mesh has 1,155 wavevectors, and a listed mode's share of the heat is that of all its equivalent wavevectors together. The modes nearest Γ also stand for the longer waves that the mesh misses, so their shares, and those of the lowest frequencies, depend on the mesh. The four-phonon rates are sampled at random, so the lifetime and share of a mode that is scattered mostly that way can be far off.", "Tunnelling between branches is in the conductivity, and is left out of the shares of the heat and of the medians. Tunnelling isn't calculated again for any figure in grains, with one isotope or without four-phonon scattering.", "The grains' walls are taken to scatter every phonon.", "Wavevectors q are in the reciprocal axes of the conventional cell.", "The values leave out spin–orbit coupling.", "The remaining notes are on the crystal's structure and ground state.", "Without spin–orbit coupling, a narrow gap in r²SCAN+rVV10 of a compound of Sb, Te, Hg or Tl can be too wide as well as too narrow.", "With spin–orbit coupling a gap in r²SCAN+rVV10 is usually too narrow, so it needn't be nearer the real one than the gap without."], "values": {"conductivity_W_per_m_K": 3.7, "conductivity_by_axis_W_per_m_K": {"a": 3.9, "b": 3.5, "c": 3.7}, "isotopically_pure_conductivity_W_per_m_K": 3.8, "conductivity_in_100_nm_grains_W_per_m_K": 2.0, "lattice_thermal_diffusivity_mm2_per_s": 2.8, "isochoric_heat_capacity_MJ_per_m3_K": 1.34, "heat_carriers": {"median_free_path_nm": 98, "median_speed_km_per_s": 1.7, "median_lifetime_ps": 54, "percent_of_heat_capacity_that_carries_half_the_heat": 0.74}, "frequency_below_which_heat_is_carried_cm-1": {"50%": 24, "90%": 65}, "percent_of_heat_by_frequency_cm-1": {"0 to 10": 7, "10 to 20": 31, "20 to 30": 27, "30 to 40": 13, "40 to 50": 6, "50 to 60": 5, "60 to 70": 2, "70 to 80": 1, "80 to 90": 2, "90 to 100": 2, "over 100": 4}, "percent_of_heat_by_branch": {"1": 24, "2": 29, "3": 20, "4": 3, "5": 2, "6": 3, "7 to 24": 19}, "modes_that_carry_the_most_heat": [{"branch": 3, "at": "q = (1/15, 0, 0)", "equivalent_wavevectors": 2, "frequency_cm-1": 18, "speed_km_per_s": 3.5, "lifetime_ps": 210, "percent_of_heat": 3.9}, {"branch": 3, "at": "q = (1/15, 1/7, 0)", "equivalent_wavevectors": 4, "frequency_cm-1": 25, "speed_km_per_s": 3.2, "lifetime_ps": 130, "percent_of_heat": 3.5}, {"branch": 3, "at": "q = (0, 1/7, 0)", "equivalent_wavevectors": 2, "frequency_cm-1": 19, "speed_km_per_s": 3.4, "lifetime_ps": 140, "percent_of_heat": 2.6}, {"branch": 3, "at": "q = (0, 0, 1/11)", "equivalent_wavevectors": 2, "frequency_cm-1": 16, "speed_km_per_s": 3.2, "lifetime_ps": 160, "percent_of_heat": 2.4}, {"branch": 2, "at": "q = (0, 0, 1/11)", "equivalent_wavevectors": 2, "frequency_cm-1": 9, "speed_km_per_s": 1.8, "lifetime_ps": 450, "percent_of_heat": 2.1}, {"branch": 1, "at": "q = (0, 0, 1/11)", "equivalent_wavevectors": 2, "frequency_cm-1": 9, "speed_km_per_s": 1.8, "lifetime_ps": 470, "percent_of_heat": 2.1}, {"branch": 2, "at": "q = (1/15, 0, 0)", "equivalent_wavevectors": 2, "frequency_cm-1": 10, "speed_km_per_s": 2.0, "lifetime_ps": 320, "percent_of_heat": 1.9}, {"branch": 2, "at": "q = (1/15, 1/7, 1/11)", "equivalent_wavevectors": 8, "frequency_cm-1": 18, "speed_km_per_s": 2.0, "lifetime_ps": 100, "percent_of_heat": 1.8}], "heat_capacity_weighted_anharmonic_linewidth_percent_of_frequency": 3.0, "cubic_forces_at_classical_thermal_displacements_percent_of_harmonic": 24, "four_phonon_percent_of_heat_carrying_phonons_scattering": 32, "tunnelling_percent_of_conductivity": 3}, "structure": {"cell": {"a": 4.391, "b": 8.786, "c": 6.187}, "sites": [["Cd", "1a", 0, 0, 0], ["Cd", "1b", 0, 0.5, 0.038], ["Cd", "2h", 0.5, 0.2616, 0.5377], ["Te", "1c", 0.5, 0, 0.2792], ["Se", "1d", 0.5, 0.5, 0.278], ["Se", "2g", 0, 0.2585, 0.7789]], "relaxed_in": "r²SCAN+rVV10", "starting_structure": "a calculated one from the Materials Project"}, "ground_state": {"method": "r²SCAN+rVV10", "program": "dft", "energy_above_hull_meV_per_atom": 8, "magnetic_order": "none"}, "notes_on_the_results": {"notes": ["The conductivity would be 56% higher without four-phonon scattering, and 1% lower in the relaxation-time approximation.", "Our own correction for the longest sound waves, which phono3py's mesh samples poorly, gives 13% of the conductivity.", "A separate calculation of its harmonic spectrum, by frozen waves, found no imaginary mode at its own wavevectors."]}, "run_times": {"this_property": ["Drawing of randomly displaced supercells: 1 s on 4 vCPUs (Intel Xeon).", "r²SCAN+rVV10 single point, 176 runs: from 9 s (24 atoms, 12 k-points) to 35 s (40 atoms, 2×2×2 k-mesh) on 16 vCPUs, summing to 43 min.", "r²SCAN+rVV10 single point, 6 runs (24 atoms, 8 k-points): 21 to 23 s each on 4 vCPUs (AMD EPYC), summing to 2.2 min.", "r²SCAN DFPT permittivity and Born charges with their ground state (8 atoms, 96 k-points, 350-point k-mesh for the density and further k-points of its own for the field's response): 79 s on 16 vCPUs (AMD EPYC).", "phono3py and FourPhonon, phonon Boltzmann transport with three-phonon scattering and randomly sampled four-phonon processes, after a fit of force constants to given forces (8 atoms, 1,155 three-phonon q-points): 3.3 min on 16 vCPUs (AMD EPYC).", "Together these used 13 vCPU-hours."]}}